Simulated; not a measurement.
{"formula": "La3Cu3Bi4", "space_group": "I-43d", "property": "point defect", "of": {"defect": "interstitial H"}, "method": {"name": "r²SCAN+rVV10 supercell at one k-point, searched from several starting structures in PBEsol, corrected for its size, and set against HSE06's band edges", "program": "VASP 6.6.1, with our DFT code for the band edges and the permittivity, and pydefect 0.10.1 for the correction", "known_error": "Hydrogen's levels were 0.07 eV from measured ones on average in eight semiconductors; formation energies were 0.5 eV off for Schottky and Frenkel pairs, nearly all in halides, and a like calculation of neutral oxygen vacancies was 0.8 eV off."}, "notes": ["Charges from +1 to −1 were calculated, in a supercell of 60 atoms whose images lie 10.0 Å apart. There, at one mean-value k-point, away from Γ, VASP relaxed eleven defect structures with PBEsol, and then, with r²SCAN+rVV10, the best at each charge that the defect held. A relaxation stops, often at its first step in the second functional, once it is predicted to gain under 4 meV more in the first or 8 meV in the second, and that gain is counted. One that runs out of steps may have up to 50 meV left. The size correction (after Kumagai and Oba) uses a static permittivity of 28, from our DFT code's perturbation theory with r²SCAN. That functional gives this crystal a direct gap of only 0.49 eV, so the permittivity is a rough one, from a coarse k-mesh that avoids the points of high symmetry.", "H₂ is taken as no richer than at 1000 K and 1 bar, and all else is at 0 K.", "The remaining notes are on the crystal's structure and ground state.", "The ground state's band edges weren't searched for again with spin–orbit coupling, so its gap with that may be too wide. The ground state's two gaps alone don't show whether spin–orbit coupling has inverted the bands.", "With spin–orbit coupling a gap in r²SCAN+rVV10 is usually too narrow, unless the bands are inverted, so it needn't be nearer the real one than the gap without."], "caution": "Some of these results are doubtful; see the notes after them.", "values": {"host_band_gap_eV": 0.54, "stable_charges": [1, -1], "further_charges_may_be_stable": true, "transition_levels": [{"charges": "+1/-1", "above_valence_band_eV": 0.49, "below_conduction_band_eV": 0.05}], "formation_energy_with_fermi_level_at_valence_band_top_eV": {"+1": 1.02, "0": 1.52, "-1": 2.0}, "formation_energy_with_fermi_level_in_mid_gap_eV": 1.29, "growth_for_these_energies": {"favours_the_defect": "most", "chemical_potentials_from_elements_at_0_K_eV": {"H": -0.71}, "in_equilibrium_with": ["H₂ gas at 1000 K and 1 bar"]}}, "structure": {"cell": {"a": 10.024}, "sites": [["La", "12a", 0.375, 0, 0.25], ["Cu", "12b", 0.875, 0, 0.25], ["Bi", "16c", 0.0805, 0.0805, 0.0805]], "relaxed_in": "r²SCAN+rVV10", "starting_structure": "a calculated one from the Materials Project"}, "ground_state": {"method": "r²SCAN+rVV10", "program": "our DFT code", "energy_above_hull_meV_per_atom": 8, "magnetic_order": "none"}, "notes_on_the_results": {"notes": ["Aligned by the mean electrostatic potential, HSE06's valence-band top lies 0.10 eV below r²SCAN+rVV10's, and its conduction-band bottom level with r²SCAN+rVV10's, whose gap is 0.43 eV with the supercell's settings. These values leave out spin–orbit coupling, which narrows the ground state's gap by 0.21 eV. Unless it is said below, a deep level stays put while those edges move, so its depth changes by that edge's shift.", "The level (+1/−1) takes more than one electron at once, but there the charge 0 lies 0.01 eV higher, so near that a negative U isn't shown.", "At a charge of +1, it has 1 Cu at 1.55 Å. At a charge of −1, it has 1 Cu at 1.61 Å and 2 La at 2.27 Å.", "Much of the conduction-band bottom lies on La, whose 4f levels r²SCAN+rVV10 misplaces, so the defect's levels are less sure than usual.", "The level (+1/−1) lies so near the conduction-band bottom that the charge −1 may not be stable. Only its likeliest places were calculated, so a lower one may have been missed. Only the nearest neighbours are listed, so longer bonds may be left out.", "The remaining notes are on the crystal's structure and ground state.", "In r²SCAN+rVV10, a gap as narrow as this crystal's is often half the real one, or less."]}, "run_times": {"this_property": ["Our DFT code, r²SCAN single point, 2 runs (20 atoms): 20 s (3×3×3 k-mesh) and 39 s (5×5×5 k-mesh) on 4 vCPUs (AMD EPYC).", "Our DFT code, r²SCAN single point with band energies (20 atoms, 4×4×4 k-mesh, bands at 20 k-points): 22 s on 16 vCPUs (AMD EPYC).", "Our DFT code, r²SCAN single point with band energies, 2 runs (20 atoms): 52 s (4×4×4 k-mesh, bands at 9 k-points) and 57 s (32 k-points, bands at 4 k-points) on 4 vCPUs.", "Our DFT code, HSE06 single point with band energies (20 atoms, 3×3×3 k-mesh, bands at 1 k-point): 3.3 min on 16 vCPUs (AMD EPYC).", "Our DFT code, r²SCAN DFPT permittivity and Born charges with their ground state (20 atoms, 3×3×3 k-mesh): 76 s on one H100 GPU.", "Our DFT code, r²SCAN DFPT Γ-point phonons with their ground state (20 atoms, 3×3×3 k-mesh): 2.3 min on one H100 GPU.", "pydefect, finite-size charge corrections, 11 runs: 2 to 3 s each on 4 vCPUs (AMD EPYC), summing to 26 s.", "Its runs, timed or not, include those on the perfect crystal, and any on an element, but not those behind its hull of competing phases."]}}